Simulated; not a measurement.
{"material": "amorphous Si₁₀As₅Te₅₀S₃₅", "nominal_atomic_percent": {"As": 5.0, "S": 35.0, "Si": 10.0, "Te": 50.0}, "how_its_cells_were_made": "A learned potential (a NEP) cooled 6 melts of about 100 atoms (starting temperature 1200 K) at 0.7 K/ps, under 0.3 GPa, and another, PET-MAD, annealed them. VASP, in r²SCAN+rVV10 without spin, then relaxed each glass's atoms and volume at 0 K. The melts were cooled under a load, which was chosen to bring six trial glasses near their measured densities. So fast a quench leaves more disorder than a real glass has, and the composition may really crystallise or unmix.", "caution": "Some of these results are doubtful; see the notes after them.", "cell": "Number 6 of 6. One cell's values scatter about the glass's.", "atoms_in_the_cell": {"As": 6, "S": 35, "Si": 10, "Te": 50}, "structure": {"method": "A learned potential's quench, last relaxed in r²SCAN+rVV10 by our DFT code.", "cubic_cell_side_angstrom": 14.795, "positions_angstrom": {"As": [[13.97, 4.43, 1.35], [3.17, 1.61, 5.29], [5.51, 12.38, 12.39], [3.45, 10.52, 10.68], [0.13, 5.76, 13.02], [9.97, 2.28, 6.04]], "S": [[8.3, 4.96, 11.6], [7.63, 5.58, 0.16], [8.83, 1.7, 10.36], [7.18, 10.81, 12.44], [4.84, 8.47, 6.63], [6.4, 4.41, 3.16], [14.34, 2.5, 8.29], [2.93, 7.79, 14.27], [2.2, 4.75, 12.7], [11.23, 1.5, 7.76], [4.88, 8.76, 10.23], [3.91, 1.92, 3.09], [6.08, 3.13, 9.42], [12.21, 5.12, 8.34], [0.96, 2.99, 1.59], [4.63, 3.26, 5.96], [6.41, 2.73, 12.98], [3.51, 0.48, 12.0], [8.82, 3.72, 7.41], [0.52, 5.45, 9.96], [4.79, 12.23, 10.19], [1.08, 2.52, 5.04], [14.39, 5.26, 3.47], [2.96, 5.26, 3.67], [14.21, 3.57, 12.87], [5.47, 7.49, 2.19], [12.46, 3.45, 11.71], [3.75, 5.81, 8.65], [4.28, 4.58, 0.47], [5.29, 6.09, 12.31], [0.14, 6.24, 0.44], [1.84, 8.43, 8.47], [3.87, 10.86, 12.91], [7.45, 0.53, 7.28], [0.63, 5.53, 6.75]], "Si": [[1.69, 6.29, 8.42], [7.8, 2.22, 8.52], [3.94, 7.94, 8.5], [5.9, 5.56, 1.42], [14.21, 4.64, 8.31], [3.66, 5.91, 13.7], [7.41, 3.07, 11.12], [6.8, 4.85, 13.12], [4.5, 3.79, 3.91], [1.28, 3.94, 3.46]], "Te": [[13.87, 11.75, 2.59], [2.92, 1.49, 14.1], [10.06, 12.11, 7.95], [7.06, 0.32, 3.9], [1.95, 2.14, 8.54], [0.3, 8.85, 4.84], [6.75, 0.13, 1.17], [2.47, 13.92, 0.65], [6.39, 6.55, 6.53], [5.54, 12.44, 0.92], [10.54, 8.89, 13.03], [7.76, 10.18, 3.69], [14.24, 11.78, 9.54], [11.89, 3.83, 5.14], [13.18, 9.89, 13.49], [7.77, 10.66, 8.47], [2.14, 8.71, 2.93], [0.4, 13.21, 13.51], [13.08, 13.55, 11.25], [9.13, 13.29, 4.09], [10.68, 2.8, 14.17], [11.67, 8.24, 3.31], [1.6, 14.22, 8.77], [8.95, 7.48, 6.56], [9.52, 2.35, 1.83], [12.76, 0.91, 14.31], [11.84, 5.7, 10.98], [1.07, 0.27, 11.53], [5.14, 8.85, 0.18], [5.13, 0.01, 7.98], [7.74, 10.63, 0.94], [1.12, 13.25, 5.08], [11.27, 10.73, 5.91], [11.38, 8.8, 9.87], [14.36, 9.36, 11.1], [11.04, 13.67, 0.29], [12.31, 14.3, 6.8], [8.88, 12.19, 11.37], [3.78, 13.04, 4.2], [8.63, 8.13, 9.38], [11.61, 10.48, 1.6], [8.93, 7.67, 3.34], [1.17, 10.9, 6.49], [12.21, 8.39, 7.2], [11.05, 6.31, 13.79], [11.56, 14.63, 4.17], [1.09, 10.65, 1.12], [4.97, 12.45, 6.6], [10.56, 4.68, 2.91], [9.12, 14.21, 13.19]]}}, "density": {"method": "The volume that VASP's r²SCAN+rVV10 gave after the learned potential's quench.", "known_error": "It was about 4% under the measured density in 32 chalcogenide glasses and films.", "g_per_cm3": 4.22}, "thermal_conductivity": {"method": "Calculated by the harmonic theory of Allen and Feldman, in r²SCAN+rVV10 without spin, by our plane-wave PAW DFT code. That relaxed the cell's atoms again at its volume, to 0.003 eV/Å, and found its force constants by perturbation theory, at 300 eV and Γ. They were interpolated to 4×4×4 wavevectors, with the long-ranged forces of the Born charges. A mode's diffusivity sums its couplings to the others by the heat flux, and we gave that sum's delta function a Gaussian's standard deviation of 0.43 meV, which is four spacings of the lower half of the modes. The modes have Bose–Einstein statistics, and the structure is frozen at every temperature. Anharmonicity, the long free paths of sound waves, any electrons' heat and a film's interfaces are left out.", "known_error": "It usually reads low, and it failed its check on changes. For about 35 chalcogenide glasses and films at room temperature, it gave a median of about 0.75 of the measured value, and 0.6 to 1.15 for eight in ten. Most bulk selenides read about 0.7, as did Ge₂Sb₂Te₅, the best-measured film, while one laboratory's films and two Te-rich glasses mostly read high. It followed the changes among bulk Ge–Ga–Se glasses, but among like tellurides it did worse than assuming none. Other temperatures are unchecked, and many such glasses soften or crystallise below 600 K.", "cautions": ["Some of these results are doubtful; see the notes after them."], "at_300_k_w_per_m_k": 0.127, "along_x_y_and_z_at_300_k_w_per_m_k": [0.119, 0.117, 0.144], "by_temperature_w_per_m_k": {"100 K": 0.117, "150 K": 0.122, "200 K": 0.125, "250 K": 0.126, "300 K": 0.127, "400 K": 0.128, "500 K": 0.128, "600 K": 0.128}, "notes_on_the_results": {"cautions": ["In this cell, some interpolated modes away from Γ are imaginary, and are left out."]}}, "dielectric_response": {"method": "Perturbation theory in r²SCAN+rVV10 by our DFT code, on one shifted k-point, with the ions' part from the harmonic modes at Γ. One soft mode can dominate that part in a cell.", "known_error": "These weren't checked against measurements, and defect levels in a quenched cell's gap can inflate them. In 99 chalcogenide cells the electronic constant was a median 6% above that of a method in VASP, and the static one 9%. In this cell, the program warned that the k-points may be too few for this response.", "electronic_dielectric_constant": 9.58, "static_dielectric_constant": 17.2, "mean_born_charges_e": {"As": 2.2, "S": -1.54, "Si": 2.89, "Te": 0.24}}, "notes_on_the_results": {"caution": ["Some or all of this glass's cells have partly unmixed, into domains about as wide as a cell. So the values can depend on the cell's size, and needn't be a uniform glass's. "]}, "run_times": ["r²SCAN+rVV10 relaxation, perturbation theory with a field and Allen–Feldman sums in our DFT code (101 atoms): 1,048 s on 16 vCPUs (AMD EPYC)."]}